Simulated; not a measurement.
{"formula": "Ti3Se2S4", "space_group": "P3m1", "property": "plasma frequency and Fermi velocity", "method": {"name": "r²SCAN+rVV10", "program": "The DFT code and BoltzTraP2 26.3.1", "known_error": "In our tests on 28 metals, its plasma frequencies missed the measured ones by 13% in the median and were mostly too high, most of all in the magnets Fe and FeSn, at 1.7 and 2.6 times the measured."}, "notes": ["BoltzTraP2 interpolated the bands from 338 irreducible k-points. The sums over the Fermi surface are at 300 K, without spin–orbit coupling. The plasma frequency is Drude's, unscreened. All electrons are taken to have one mean free path λ, which isn't calculated. Correlations that make electrons heavier are left out."], "caution": "Some of these results are doubtful; see the notes after them.", "values": {"plasma_frequency_eV": 1.27, "rms_fermi_velocity_1e5_m_per_s": 3.18, "resistivity_times_mean_free_path_1e-16_ohm_m2": 117, "lowest_plasma_frequency_eV": 0.36, "highest_plasma_frequency_eV": 1.53, "resistivity_times_mean_free_path_along_best_axis_1e-16_ohm_m2": 83.7, "resistivity_times_mean_free_path_along_worst_axis_1e-16_ohm_m2": 565}, "structure": {"cell": {"a": 3.452, "c": 17.617}, "sites": [["Ti", "1a", 0, 0, 0], ["Ti", "1a", 0, 0, 0.3212], ["Ti", "1a", 0, 0, 0.6595], ["Se", "1b", "1/3", "2/3", 0.412], ["Se", "1b", "1/3", "2/3", 0.7502], ["S", "1b", "1/3", "2/3", 0.079], ["S", "1c", "2/3", "1/3", 0.2451], ["S", "1c", "2/3", "1/3", 0.5831], ["S", "1c", "2/3", "1/3", 0.9211]], "relaxed_in": "r²SCAN+rVV10", "starting_structure": "a calculated one from the Materials Project"}, "ground_state": {"method": "r²SCAN+rVV10", "program": "dft", "energy_above_hull_meV_per_atom": 2, "magnetic_order": "none"}, "notes_on_the_results": {"notes": ["The plasma frequency is 1.53 eV in the ab plane and 0.36 along c, with a root mean square of 1.27. On their own k-mesh, these sums have 0.12 states per eV and atom at the Fermi level.", "The resistivity times λ is 83.7 × 10⁻¹⁶ Ω m² in the ab plane and 565 along c, with a harmonic mean of 117.", "In this method it has few carriers, whose number rests on a slight overlap of the bands, so these figures are only rough."]}, "run_times": {"this_property": ["r²SCAN+rVV10 single point with band energies (9 atoms, 288 k-points, bands at 48 k-points): 25 s on 4 vCPUs (AMD EPYC).", "r²SCAN+rVV10 single point with band energies, 4 runs (9 atoms, 288 k-points): from 15 s (bands at 150 k-points) to 31 s (bands at 338 k-points) on 16 vCPUs (AMD EPYC), summing to 85 s.", "BoltzTraP2, band interpolation and Boltzmann transport, 3 runs (9 atoms, 13 bands): from 4 s (48 irreducible k-points) to 4 s (338 irreducible k-points) on 4 vCPUs (AMD EPYC), summing to 12 s.", "Together these used 25 vCPU-minutes."]}}